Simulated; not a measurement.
{"formula": "Ca2Au4InSi3", "space_group": "P-4m2", "property": "relaxed structure and formation energy", "method": {"name": "r²SCAN", "program": "our DFT code", "known_error": "On alloys and other crystals with few anions or none in our tests, it missed measured formation enthalpies by 0.05 eV per atom and volumes by 1.5% on average. Its competing phases and elements may have used any of our builds. Put on one zero, their energies agreed within 0.13 meV per atom in nine of ten, but about one magnetic run in fifty ended in another state."}, "notes": ["A learned potential took the relaxation's first steps, and DFT finished it. No distortion of lower symmetry was looked for, except any that an order of spins or orbitals brings, so the crystal may be unstable against one.", "The values with spin–orbit coupling rest on a further run, with no atom moved. All the others leave it out. In our tests on six compounds, our DFT code and VASP differed by 0.01 eV per atom on average in the coupling's effect on the formation energy.", "The hull is built from a list of measured and predicted phases of these elements, in the same method. Most of those were relaxed by a learned potential and then loosely by DFT, which in a few left the potential's cell as it was.", "In our tests the cohesive energies of 22 transition metals missed by 0.4 eV per atom on average, and a compound carries its elements' errors in proportion.", "The states at the Fermi level are averaged over about 0.1 eV.", "A label such as Au1 counts that element's sites, in the structure's order.", "The formation energy is relative to fcc Ca, fcc Au, tetragonal In and diamond Si.", "Our list of phases has no other structure of this formula, so none was compared."], "values": {"formation_energy_eV_per_atom": -0.496, "energy_above_hull_meV_per_atom": 43, "cohesive_energy_eV_per_atom": 3.92, "band_gap_eV": 0.0, "states_at_fermi_level_per_eV_per_atom": 0.35, "unenhanced_sommerfeld_coefficient_mJ_per_K2_per_mol_of_atoms": 0.81, "density_g_per_cm3": 8.85, "volume_Å3_per_atom": 20.01, "magnetic_order": "none", "formation_energy_with_spin_orbit_eV_per_atom": -0.522, "band_gap_with_spin_orbit_eV": 0.0, "states_at_fermi_level_with_spin_orbit_per_eV_per_atom": 0.34, "dimensions_of_bonding": 3, "is_polar": false, "nearest_neighbours_Å": {"Au–Si": 2.39, "Au–In": 2.72, "Ca–Si": 3.24}, "neighbours": {"Ca": "6 Si (4 at 3.24 and 2 at 3.61 Å), 8 Au (4 at 3.26 and 4 at 3.34 Å) and 2 In at 3.61 Å [1 more Si at 3.97 Å]", "Au1 and Au2": "4 Si at 2.55 Å, 4 Au at 3.02 Å and 4 Ca at 3.34 Å", "Au3": "3 Si (1 at 2.39 and 2 at 2.72 Å), 2 In at 2.72 Å and 4 Ca at 3.26 Å", "In": "4 Au at 2.72 Å, 4 Si at 3.02 Å and 4 Ca at 3.61 Å [distorted cuboctahedron]", "Si1": "4 Au at 2.72 Å, 4 In at 3.02 Å and 4 Ca at 3.61 Å [distorted cuboctahedron]", "Si2": "5 Au (1 at 2.39 and 4 at 2.55 Å) and 4 Ca at 3.24 Å"}, "lowest_mixture_of_other_formulas": [{"formula": "CaAu2Si2", "space_group": "I4/mmm", "share_of_atoms": 0.417, "formation_energy_eV_per_atom": -0.51, "structure_is_from": "the Materials Project"}, {"formula": "CaAuSi", "space_group": "Imm2", "share_of_atoms": 0.25, "formation_energy_eV_per_atom": -0.744, "structure_is_from": "OQMD"}, {"formula": "Ca2Au6Si3", "space_group": "P-62m", "share_of_atoms": 0.183, "formation_energy_eV_per_atom": -0.515, "structure_is_from": "Alexandria"}, {"formula": "AuIn2", "space_group": "Fm-3m", "share_of_atoms": 0.15, "formation_energy_eV_per_atom": -0.312, "structure_is_from": "the Materials Project"}], "energy_above_that_mixture_meV_per_atom": 43}, "structure": {"cell": {"a": 4.275, "c": 10.952}, "sites": [["Ca", "2g", 0, 0.5, 0.2345], ["Au", "1a", 0, 0, 0], ["Au", "1b", 0.5, 0.5, 0], ["Au", "2g", 0, 0.5, 0.6538], ["In", "1c", 0.5, 0.5, 0.5], ["Si", "1d", 0, 0, 0.5], ["Si", "2g", 0, 0.5, 0.8724]], "relaxed_in": "r²SCAN", "before_relaxation": {"source": "a calculated one from the Alexandria database", "space_group": "P-4m2", "cell": {"a": 4.34, "c": 10.917}, "sites": [["Ca", "2g", 0, 0.5, 0.2343], ["Au", "1a", 0, 0, 0], ["Au", "1b", 0.5, 0.5, 0], ["Au", "2g", 0, 0.5, 0.653], ["In", "1c", 0.5, 0.5, 0.5], ["Si", "1d", 0, 0, 0.5], ["Si", "2g", 0, 0.5, 0.874]]}}, "notes_on_the_results": {"notes": ["No lower state came from starting with parallel spins."]}, "run_times": {"relaxation_and_ground_state": ["The learned potential PET-MAD, first guess at the structure, which DFT may not use (10 atoms): 18 s on 4 vCPUs (AMD EPYC).", "Our DFT code, r²SCAN single point, 5 runs (10 atoms): from 17 s (192 k-points, light settings) to 35 s (432 k-points) on 4 vCPUs (Intel Xeon), summing to 2.2 min.", "Our DFT code, r²SCAN relaxation (10 atoms, 196 k-points, 4 steps): 11 s on 16 vCPUs (Intel Xeon).", "Our DFT code, r²SCAN single point with band energies (10 atoms, 256 k-points, bands at 121 k-points): 17 s on 16 vCPUs (Intel Xeon).", "Our DFT code, r²SCAN single point with density of states (10 atoms, 147 k-points, 1,176-point k-mesh for the density of states): 20 s on 16 vCPUs (Intel Xeon).", "Our DFT code, r²SCAN+SOC single point with density of states (10 atoms, 147 k-points, 1,176-point k-mesh for the density of states): 30 s on 16 vCPUs (AMD EPYC).", "Together these used 31 vCPU-minutes."]}}